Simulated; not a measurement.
{"formula": "AgInS2", "space_group": "R-3m", "property": "vacancy", "of": {"defect": "Ag vacancy", "charge": 0}, "method": {"name": "r²SCAN supercell, relaxed in a fixed cell", "program": "dft", "known_error": "In 25 pure metals the vacancy's energy was 0.3 eV from the measured one on average and up to 1.1 eV off, and five vacancies other than O's in compounds with a gap were 0.2 to 1.1 eV too low; no alloy or metallic compound was checked, and of magnetic compounds only two oxides, whose O vacancies were 0.3 and 0.9 eV too high."}, "notes": ["It is in a supercell of 64 atoms that repeats every 10.9 Å.", "In the compound the chemical potential of Ag is at most its element's, and wherever it is lower, the vacancy costs less by as much.", "This functional tends to spread holes that may really be localised, with a distortion and a deep level, and no starting structure was made to localise one.", "Only the neutral defect was calculated, though in a crystal with a gap a charged one may cost less.", "The remaining notes are on the crystal's structure and ground state.", "The measured crystal that matches it was made under high pressure, and may be only metastable at normal pressure.", "A real form can lie above another if it is made at high pressure or temperature. DFT can also misrank two forms, as r²SCAN puts rutile above anatase, and hcp Co above bcc.", "r²SCAN puts Cu's and Ag's filled d levels too high, so such a compound's gap is typically 0.6 to 1.1 eV too narrow, and can close."], "caution": "Some of these results are doubtful; see the notes after them.", "structure": {"cell": {"a": 3.787, "c": 19.266}, "sites": [["Ag", "3a", 0, 0, 0], ["In", "3b", 0, 0, 0.5], ["S", "6c", 0, 0, 0.2442]], "relaxed_in": "r²SCAN", "starting_structure": "a calculated one from the Materials Project"}, "values": {"formation_energy_with_its_atom_put_in_its_element_eV": 0.47, "the_same_with_no_atom_moved_eV": 0.62, "element_as": "fcc Ag (space group Fm-3m)", "change_of_net_moment_muB": null}, "ground_state": {"method": "r²SCAN", "program": "dft", "energy_above_hull_meV_per_atom": 44, "magnetic_order": "none"}, "notes_on_the_results": {"notes": ["Relaxing moves the nearest atoms: 6 S by 0.06 Å outwards on average.", "It has no moment in this cell, where both spins share an odd number of electrons equally, though a lone vacancy would have at least one unpaired. The crystal's gap in r²SCAN is 0.40 eV, and the vacancy leaves 1.0 holes in the valence band or near it. Electrons or holes crowd the band of so small a cell, and an estimate of that, 0.04 eV, has been taken off the energy.", "A learned potential (PET-OMat) gave DFT its first guess. It also pushed the atoms around this vacancy to look for other minima, and the lowest that it reached in that way led DFT to the same energy as another starting structure.", "The remaining notes are on the crystal's structure and ground state.", "The crystal lies 44 meV per atom above another structure of this formula, a measured one (COD 1509402) in space group I-42d."]}, "run_times": {"this_property": ["The learned potential PET-OMat, relaxations of a supercell with a vacancy (63 atoms, 1 defect position): 31 s on 16 vCPUs (Intel Xeon).", "r²SCAN relaxation in a fixed cell, 3 runs (3×3×3 k-mesh): from 29 s (64 atoms, 4 steps) to 3.4 min (63 atoms, 8 steps) on 16 vCPUs (AMD EPYC), summing to 4.4 min.", "r²SCAN single point, 6 runs (63 atoms): from 18 s (3×3×3 k-mesh) to 2.1 min (3×3×3 k-mesh, spin-polarised) on 16 vCPUs (AMD EPYC), summing to 6.0 min.", "r²SCAN single point (4 atoms, 432 k-points): 6 s on 4 vCPUs (AMD EPYC).", "Together these used 2.9 vCPU-hours.", "Its runs, timed or not, include those on the perfect crystal, but not any shared ones behind its element's energy."]}}